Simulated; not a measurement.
{"formula": "MnIn(BO3)2", "space_group": "P-1", "property": "orbital make-up of the electronic states", "method": {"name": "r²SCAN+U (U = 1.7 eV on Mn), with Löwdin's projections of the states", "program": "our DFT code", "known_error": "In our tests on eleven compounds of Cr to Ni, VASP's U, which acts on other orbitals than our DFT code's, gave the d states 1 to 9 points more of the valence edge, in one made the lowest empty state another band's, and moved the d states' centre up by up to 0.4 eV and the anion's p down by up to 0.6 in the five where those were compared, while another choice of orbitals often changes a share by 10 to 60% of itself."}, "notes": ["Our DFT code projects the states on free atoms' orbitals, made orthogonal by Löwdin's method, and our own script averages over energy, so counts and shares are approximate.", "A shell's centre is the mean energy of the middle 80% of its filled states, over all its element's atoms, and its marks are the means around their 10% and 90% points. Its count includes its share of the bonds, so a formally empty shell has one too.", "What a shell has below the lowest energy that is counted, as in the 2s bands of N, O and F, is left out, so its count can be short.", "Energies are from the valence-band top, and states are counted down to −12 eV, or −17 for In 5s. A shell may have gaps between its marks, so its centre is a mean and needn't be a level. Weight in a distant band can pull a mark far out, and the centre too.", "The U lowers the filled states of the shell that it acts on and raises the empty ones, so these figures depend on its size.", "The shares of the highest filled and the lowest empty state are means over any states that are degenerate with them. Those within 0.3 eV can differ, since a flatter band nearby can outweigh that state.", "The rest of the states lies in shells that aren't named, such as most elements' outer s, or in no orbital, as between the atoms. Most metals' empty p shells aren't projected on, so their neighbours' counts and shares take in part of that weight.", "These states are calculated without spin–orbit coupling, which would split In 5p.", "The remaining notes are on the crystal's structure and ground state.", "In our tests on oxides, the gap in r²SCAN with a U missed measured ones by 0.5 eV on average, and was about as often too wide as too narrow.", "r²SCAN+U can choose the wrong magnetic order, or give one to a crystal that really has none."], "caution": "The crystal's structure or ground state is in some doubt; see the notes after the results.", "structure": {"cell": {"a": 4.661, "b": 4.73, "c": 5.626, "alpha": 89.87, "beta": 66.55, "gamma": 62.04}, "sites": [["Mn", "1a", 0, 0, 0], ["In", "1g", 0, 0.5, 0.5], ["B", "2i", 0.4956, 0.7575, 0.2366], ["O", "2i", 0.2042, 0.0363, 0.2335], ["O", "2i", 0.2166, 0.2231, 0.7641], ["O", "2i", 0.4985, 0.4699, 0.2517]], "relaxed_in": "r²SCAN+U (U = 1.7 eV on Mn)", "starting_structure": "a calculated one from the Alexandria database"}, "values": {"filled_shells": {"Mn 3d": {"electrons_per_atom": 4.9, "centre_eV": -3.61, "lower_mark_eV": -6.2, "upper_mark_eV": -0.9}, "In 5s": {"electrons_per_atom": 0.5, "centre_eV": -6.24, "lower_mark_eV": -7.6, "upper_mark_eV": -3.2}, "In 5p": {"electrons_per_atom": 0.7, "centre_eV": -4.72, "lower_mark_eV": -6.9, "upper_mark_eV": -2.3}, "B 2p": {"electrons_per_atom": 1.0, "centre_eV": -5.28, "lower_mark_eV": -6.8, "upper_mark_eV": -2.7}, "O 2p": {"electrons_per_atom": 4.9, "centre_eV": -3.68, "lower_mark_eV": -6.8, "upper_mark_eV": -1.3}}, "shares_within_0.3_eV_of_the_valence_band_top_percent": {"O 2p": 56, "Mn 3d": 37, "B 2p": 1, "In 5s": 1, "the rest": 5}, "shares_within_0.3_eV_of_the_conduction_band_bottom_percent": {"Mn 3d": 55, "O 2p": 35, "B 2p": 2, "In 5s": 1, "In 5p": 1, "the rest": 7}, "shares_of_the_highest_filled_state_percent": {"O 2p": 60, "Mn 3d": 34, "B 2p": 1, "the rest": 4}, "shares_of_the_lowest_empty_state_percent": {"Mn 3d": 56, "O 2p": 32, "In 5s": 2, "B 2p": 2, "In 5p": 1, "the rest": 8}}, "ground_state": {"method": "r²SCAN+U", "program": "our DFT code", "energy_above_hull_meV_per_atom": 10, "magnetic_order": "antiferromagnetic"}, "notes_on_the_results": {"notes": ["The remaining notes are on the crystal's structure and ground state.", "The electrons with a U may settle in several states, and this is the lowest that a search found in this cell."]}, "run_times": {"this_property": ["Our DFT code, r²SCAN+U single point with density of states (20 atoms, 90 k-points, 1,001-point k-mesh for the density of states, spin-polarised): 61 s on 16 vCPUs (AMD EPYC)."]}}